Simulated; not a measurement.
{"formula": "Ti(IO3)4", "space_group": "P-1", "property": "orbital make-up of the electronic states", "method": {"name": "r²SCAN, with Löwdin's projections of the states", "program": "our DFT code", "known_error": "In our tests on 61 crystals, our DFT code and VASP agreed within 0.05 eV on a centre and 1 point on a share nine times in ten, but another choice of orbitals often changes a share by 10 to 60% of itself, and typically moves a centre by 0.1 eV, or by 0.3 for an early metal's d and 0.7 for a metal's p."}, "notes": ["Our DFT code projects the states on free atoms' orbitals, made orthogonal by Löwdin's method, and our own script averages over energy, so counts and shares are approximate.", "A shell's centre is the mean energy of the middle 80% of its filled states, over all its element's atoms, and its marks are the means around their 10% and 90% points. Its count includes its share of the bonds, so a formally empty shell has one too.", "What a shell has below the lowest energy that is counted, as in the 2s bands of N, O and F, is left out, so its count can be short.", "Energies are from the valence-band top, and states are counted down to −12 eV. A shell may have gaps between its marks, so its centre is a mean and needn't be a level. Weight in a distant band can pull a mark far out, and the centre too.", "The shares of the highest filled and the lowest empty state are means over any states that are degenerate with them. Those within 0.3 eV can differ, since a flatter band nearby can outweigh that state.", "The rest of the states lies in shells that aren't named, such as most elements' outer s, or in no orbital, as between the atoms. Most metals' empty p shells aren't projected on, so their neighbours' counts and shares take in part of that weight.", "These states are calculated without spin–orbit coupling, which would split I 5p.", "The remaining notes are on the crystal's structure and ground state.", "The gap in r²SCAN is typically 20 to 30% too narrow, by our tests."], "values": {"filled_shells": {"Ti 3d": {"electrons_per_atom": 1.9, "centre_eV": -3.45, "lower_mark_eV": -6.7, "upper_mark_eV": -1.2}, "I 5p": {"electrons_per_atom": 2.2, "centre_eV": -5.02, "lower_mark_eV": -7.4, "upper_mark_eV": -1.9}, "O 2p": {"electrons_per_atom": 4.9, "centre_eV": -2.26, "lower_mark_eV": -5.7, "upper_mark_eV": -0.5}}, "shares_within_0.3_eV_of_the_valence_band_top_percent": {"O 2p": 89, "I 5p": 4, "the rest": 7}, "shares_within_0.3_eV_of_the_conduction_band_bottom_percent": {"Ti 3d": 64, "I 5p": 19, "O 2p": 11, "the rest": 7}, "shares_of_the_highest_filled_state_percent": {"O 2p": 84, "I 5p": 7, "the rest": 9}, "shares_of_the_lowest_empty_state_percent": {"Ti 3d": 55, "I 5p": 27, "O 2p": 8, "the rest": 9}}, "structure": {"cell": {"a": 5.38, "b": 6.813, "c": 7.521, "alpha": 89.91, "beta": 75.39, "gamma": 77.88}, "sites": [["Ti", "1a", 0, 0, 0], ["I", "2i", 0.0761, 0.3149, 0.3216], ["I", "2i", 0.4818, 0.2611, 0.7768], ["O", "2i", 0.0621, 0.738, 0.872], ["O", "2i", 0.1551, 0.4423, 0.6124], ["O", "2i", 0.262, 0.9036, 0.1304], ["O", "2i", 0.2751, 0.0743, 0.7991], ["O", "2i", 0.3389, 0.8005, 0.4557], ["O", "2i", 0.3483, 0.4045, 0.1828]], "relaxed_in": "r²SCAN", "starting_structure": "a calculated one from the Open Quantum Materials Database"}, "ground_state": {"method": "r²SCAN", "program": "our DFT code", "energy_above_hull_meV_per_atom": 0, "magnetic_order": "none"}, "run_times": {"this_property": ["Our DFT code, r²SCAN single point with density of states (17 atoms, 80 k-points, 792-point k-mesh for the density of states): 56 s on 16 vCPUs (AMD EPYC)."]}}